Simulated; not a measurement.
{"material": "an amorphous solid of 80.0% TeO₂, 20.0% WO₃ by moles", "nominal_atomic_percent": {"O": 68.75, "Te": 25.0, "W": 6.25}, "how_its_cells_were_made": "The learned potential PET-MAD-S 1.6 cooled 6 melts of about 100 atoms (starting temperature 2700 to 3100 K) at 59 to 68 K/ps, with its pressure corrected to DFT's, to 45% of their starting temperature, and then to 300 K in a few ps. VASP, in r²SCAN+rVV10 without spin, then relaxed each glass's atoms and volume at 0 K. Springs kept the hot anions from pairing. So fast a quench leaves more disorder than a real glass has, and the composition may really crystallise or unmix.", "cell": "Number 3 of 6. One cell's values scatter about the glass's.", "atoms_in_the_cell": {"O": 71, "Te": 25, "W": 7}, "structure": {"method": "A learned potential's quench, last relaxed in r²SCAN+rVV10 by our DFT code.", "cubic_cell_side_angstrom": 11.566, "positions_angstrom": {"O": [[4.72, 4.06, 10.44], [0.82, 5.48, 10.93], [2.09, 2.07, 3.09], [6.58, 10.76, 9.84], [1.99, 3.94, 8.83], [5.31, 6.23, 9.4], [9.62, 3.49, 8.04], [8.29, 10.38, 1.21], [7.54, 8.05, 1.7], [4.65, 0.52, 2.95], [10.87, 4.9, 1.78], [4.18, 10.83, 5.11], [5.12, 8.64, 2.93], [10.19, 4.66, 5.6], [4.11, 7.99, 10.76], [9.01, 0.39, 10.43], [3.77, 6.09, 2.54], [6.85, 5.86, 3.11], [9.5, 3.38, 11.53], [1.95, 1.14, 5.57], [7.31, 4.21, 5.37], [8.25, 9.77, 8.29], [0.65, 6.16, 3.66], [11.04, 7.59, 9.91], [1.0, 2.71, 11.11], [5.73, 6.35, 0.59], [4.03, 10.61, 11.04], [1.88, 6.64, 6.04], [8.91, 3.79, 3.37], [5.65, 0.94, 0.35], [2.71, 8.13, 3.87], [9.7, 8.18, 5.72], [1.33, 0.08, 0.2], [4.02, 9.5, 8.56], [9.51, 6.87, 7.88], [9.62, 0.34, 7.71], [0.47, 5.75, 8.13], [4.03, 3.15, 1.94], [6.91, 10.7, 3.24], [7.12, 7.99, 6.55], [2.01, 9.71, 6.61], [11.19, 9.76, 0.22], [5.0, 4.32, 4.1], [3.56, 0.25, 7.56], [9.38, 9.68, 3.53], [7.46, 5.56, 7.98], [10.86, 11.47, 2.15], [4.62, 1.95, 5.46], [0.41, 8.91, 2.86], [0.13, 3.37, 3.84], [11.18, 2.06, 6.14], [1.91, 4.63, 1.51], [8.6, 1.45, 1.76], [2.13, 8.95, 0.78], [5.89, 10.29, 7.08], [2.01, 7.68, 8.92], [4.3, 8.28, 6.11], [9.08, 0.51, 4.27], [11.34, 9.87, 8.69], [6.6, 2.13, 3.64], [2.14, 11.1, 2.51], [1.86, 3.88, 6.04], [0.14, 0.99, 9.32], [7.2, 1.45, 8.55], [7.31, 4.38, 10.15], [10.24, 7.19, 0.78], [10.93, 10.51, 5.83], [3.84, 5.19, 7.44], [7.07, 3.89, 1.59], [8.22, 7.03, 10.36], [9.52, 6.39, 3.68]], "Te": [[9.15, 10.03, 5.36], [9.48, 2.98, 6.31], [3.25, 1.89, 6.76], [8.83, 5.54, 9.38], [11.53, 11.39, 7.61], [0.25, 7.79, 8.17], [9.83, 8.52, 11.12], [0.37, 4.03, 9.78], [3.0, 4.32, 3.06], [6.48, 9.65, 1.69], [0.64, 6.1, 1.2], [5.09, 0.38, 10.27], [7.88, 2.62, 0.33], [0.96, 7.8, 4.55], [2.86, 9.21, 10.07], [3.29, 1.24, 1.85], [4.45, 7.26, 3.97], [6.52, 8.94, 8.18], [8.52, 6.72, 6.26], [5.83, 4.44, 8.88], [4.26, 5.97, 11.01], [11.45, 1.12, 11.19], [5.68, 0.5, 4.55], [0.5, 1.61, 4.35], [7.49, 6.13, 1.34]], "W": [[6.69, 3.95, 3.75], [1.01, 10.04, 1.55], [8.2, 0.07, 8.94], [2.11, 5.19, 7.17], [9.13, 11.43, 2.56], [10.3, 4.84, 3.62], [3.76, 9.89, 6.64]]}}, "density": {"method": "The volume that VASP's r²SCAN+rVV10 gave after the learned potential's quench.", "known_error": "It was 4% from the measured density (root mean square) in 45 oxide glasses and dense films.", "g_per_cm3": 6.02}, "thermal_conductivity": {"method": "Calculated by the harmonic theory of Allen and Feldman, in r²SCAN+rVV10 without spin, by our plane-wave PAW DFT code. That relaxed the cell's atoms again at its volume, to 0.003 eV/Å, and found its force constants by perturbation theory, at 500 eV and Γ. They were interpolated to 4×4×4 wavevectors, with the long-ranged forces of the Born charges. A mode's diffusivity sums its couplings to the others by the heat flux, and we gave that sum's delta function a Gaussian's standard deviation of 0.93 meV, which is four spacings of the lower half of the modes. The modes have Bose–Einstein statistics, and the structure is frozen at every temperature. Anharmonicity, the long free paths of sound waves, any electrons' heat and a film's interfaces are left out.", "known_error": "It usually reads low, and it failed its check on films. For about 55 bulk oxide glasses at room temperature, it gave a median 0.8 of the measured value, and 0.65 to 1.1 for eight in ten. About a quarter of those were measured as diffusivities, which we multiplied by our own heat capacities. For 19 oxide and nitride films the median was 0.8 too, but that range was 0.5 to 1.6, and it predicted the changes between one laboratory's films no better than assuming none. In–Zn and In–Ga–Zn oxides read 0.45 to 0.75, and no oxide of Hf or Zr could be checked. Other temperatures are nearly unchecked, and the cold values can be much lower still, as Si₃N₄'s was at 100 K.", "at_300_k_w_per_m_k": 0.532, "along_x_y_and_z_at_300_k_w_per_m_k": [0.517, 0.558, 0.523], "by_temperature_w_per_m_k": {"100 K": 0.308, "150 K": 0.394, "200 K": 0.454, "250 K": 0.499, "300 K": 0.532, "400 K": 0.576, "500 K": 0.602, "600 K": 0.617}}, "dielectric_response": {"method": "Perturbation theory in r²SCAN+rVV10 by our DFT code, on a shifted 2×2×2 mesh, with the ions' part from the harmonic modes at Γ. One soft mode can dominate that part in a cell.", "known_error": "These weren't themselves checked against measurements. In 356 oxide cells both constants were a median 2% above those of a method in VASP, whose static constant erred by about 25% against measured oxides. That one was 1.6 to 1.8 times too high for five of nine films with much La or Zr, and only 0.4 to 0.6 of the four highest measured constants, those of Nb₂O₅, SrTa₂O₆, LaLuO₃ and a bismuth borate.", "electronic_dielectric_constant": 4.63, "static_dielectric_constant": 25.7, "mean_born_charges_e": {"O": -2.22, "Te": 4.62, "W": 6.04}}, "run_times": ["r²SCAN+rVV10 relaxation, perturbation theory with a field and Allen–Feldman sums in our DFT code (103 atoms): 856 s on 16 vCPUs (AMD EPYC)."]}